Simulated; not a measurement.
{"formula": "Sr2Pt2Cu", "space_group": "Immm", "property": "Bader charges", "method": {"name": "r²SCAN, with Bader's analysis of the density", "program": "our DFT code", "known_error": "In our tests on over 100 crystals, our DFT code's and VASP's mean charges of an element differed by 0.01 e in the median, and by about 0.3 e at most, in perchlorates, where our DFT code's match a calculation with all the electrons."}, "notes": ["A Bader charge is not an oxidation state: in a salt it's usually smaller, and in an alloy it also counts how the atoms share the space.", "Our own script averages the atoms' charges, and gives any maximum of the density on a bond between two like atoms of a non-metal or metalloid to those atoms.", "Electrons between the atoms, as in an electride, count as an atom's unless the density has a maximum there.", "The values leave out spin–orbit coupling."], "values": {"mean_charges_e": {"Sr": 1.34, "Pt": -1.25, "Cu": -0.18}, "mean_basin_volumes_Å3": {"Sr": 18.9, "Pt": 28.2, "Cu": 19.3}}, "structure": {"cell": {"a": 4.407, "b": 5.618, "c": 9.175}, "sites": [["Sr", "4i", 0, 0, 0.3064], ["Pt", "4g", 0, 0.2487, 0], ["Cu", "2b", 0, 0.5, 0.5]], "relaxed_in": "r²SCAN", "starting_structure": "a calculated one from the Alexandria database"}, "ground_state": {"method": "r²SCAN", "program": "our DFT code", "energy_above_hull_meV_per_atom": 0, "magnetic_order": "none"}, "run_times": {"this_property": ["Our DFT code, r²SCAN single point with Bader charges (5 atoms, 864 k-points): 21 s on 4 vCPUs (AMD EPYC)."]}}